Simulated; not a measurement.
{"formula": "Ti7SiN8", "space_group": "Fm-3m", "property": "relaxed structure and formation energy", "method": {"name": "r²SCAN", "program": "dft", "known_error": "On compounds other than oxides and halides in our tests, it missed measured formation enthalpies by 0.06 eV per atom and volumes by 1.6% on average. Its competing phases and elements may have used one too. Put on one zero, their energies agreed within 0.13 meV per atom in nine of ten, but about one magnetic run in fifty ended in another state."}, "notes": ["A learned potential took the relaxation's first steps, and DFT finished it. No distortion of lower symmetry was looked for, except any that an order of spins or orbitals brings, so the crystal may be unstable against one.", "The hull is built from a list of measured and predicted phases of these elements, in the same method. Most of those were relaxed by a learned potential and then loosely by DFT, which in a few left the potential's cell as it was.", "In our tests the cohesive energies of 22 transition metals missed by 0.4 eV per atom on average, and a compound carries its elements' errors in proportion.", "The states at the Fermi level are averaged over about 0.1 eV.", "A label such as Ti1 counts that element's sites, in the structure's order.", "The formation energy is relative to ω-Ti (lower in r²SCAN than its usual form), diamond Si and N₂ molecules.", "Our list of phases has no other structure of this formula, so none was compared."], "values": {"formation_energy_eV_per_atom": -1.665, "energy_above_hull_meV_per_atom": 175, "cohesive_energy_eV_per_atom": 6.4, "band_gap_eV": 0.0, "states_at_fermi_level_per_eV_per_atom": 0.48, "unenhanced_sommerfeld_coefficient_mJ_per_K2_per_mol_of_atoms": 1.13, "density_g_per_cm3": 5.32, "volume_Å3_per_atom": 9.27, "magnetic_order": "none", "dimensions_of_bonding": 3, "is_polar": false, "nearest_neighbours_Å": {"Si–N": 1.94, "Ti–N": 2.1}, "neighbours": {"Ti1": "6 N at 2.26 Å and 12 Ti at 2.97 Å [TiN₆ octahedron]", "Ti2": "6 N (2 at 2.10 and 4 at 2.11 Å), 10 Ti at 2.97 Å and 2 Si at 2.97 Å [TiN₆ octahedron, angles 81 to 99°]", "Si": "6 N at 1.94 Å and 12 Ti at 2.97 Å [SiN₆ octahedron]", "N1": "6 Ti at 2.10 Å", "N2": "1 Si at 1.94 Å and 5 Ti (4 at 2.11 and 1 at 2.26 Å)"}, "lowest_mixture_of_other_formulas": [{"formula": "TiN", "space_group": "Fm-3m", "share_of_atoms": 0.875, "formation_energy_eV_per_atom": -1.943, "structure_is_from": "the Materials Project"}, {"formula": "Si3N4", "space_group": "P6_3/m", "share_of_atoms": 0.109, "formation_energy_eV_per_atom": -1.283, "structure_is_from": "the Materials Project"}, {"formula": "Si", "share_of_atoms": 0.016}], "energy_above_that_mixture_meV_per_atom": 175}, "structure": {"cell": {"a": 8.403}, "sites": [["Ti", "4a", 0, 0, 0], ["Ti", "24d", 0, 0.25, 0.25], ["Si", "4b", 0.5, 0.5, 0.5], ["N", "8c", 0.25, 0.25, 0.25], ["N", "24e", 0.2688, 0, 0]], "relaxed_in": "r²SCAN", "before_relaxation": {"source": "an ordered model of a disordered alloy, made by putting other elements into a structure from the Materials Project or the Crystallography Open Database and relaxing it with the learned potential PET-OMat", "space_group": "Fm-3m", "cell": {"a": 8.449}, "sites": [["Ti", "4a", 0, 0, 0], ["Ti", "24d", 0, 0.25, 0.25], ["Si", "4b", 0.5, 0.5, 0.5], ["N", "8c", 0.25, 0.25, 0.25], ["N", "24e", 0.2659, 0, 0]]}}, "notes_on_the_results": {"notes": ["No lower state came from starting with parallel or opposed spins. The first, coarse run had moments, which died in the relaxation."]}, "run_times": {"relaxation_and_ground_state": ["The learned potential PET-MAD, first guess at the structure, which DFT may not use (16 atoms): 13 s on 4 vCPUs (AMD EPYC).", "r²SCAN single point, 6 runs (16 atoms): from 4 s (6×6×6 k-mesh, light settings) to 8 s (11×11×11 k-mesh) on 4 vCPUs (AMD EPYC), summing to 34 s.", "r²SCAN single point, 2 runs (32 atoms, 108 k-points, spin-polarised, light settings): 17 to 22 s each on 16 vCPUs (Intel Xeon).", "r²SCAN relaxation, 2 runs (16 atoms, 7×7×7 k-mesh, spin-polarised, 6 steps): 11 to 12 s each on 16 vCPUs (Intel Xeon).", "r²SCAN single point with band energies (16 atoms, 7×7×7 k-mesh, bands at 68 k-points): 8 s on 4 vCPUs (AMD EPYC).", "Together these used 20 vCPU-minutes."]}}